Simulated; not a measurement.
{"formula": "SiO2", "space_group": "P3_221", "property": "point defect", "of": {"defect": "Cr on Si's site"}, "method": {"name": "r²SCAN supercell at one k-point, searched from several starting structures in PBEsol, corrected for its size, and set against HSE06's band edges, with the energies of the states that are stable or nearly so from a larger supercell of 162 atoms", "program": "VASP 6.6.1, with our DFT code for the band edges and the permittivity, and pydefect 0.10.1 for the correction", "known_error": "Twenty-nine levels of Ti to Cu, nearly all in tetrahedral semiconductors, were 0.2 eV from measured ones on average, but both in gaps of over 3.5 eV were 0.8 too high; formation energies were 0.5 eV off for Schottky and Frenkel pairs, nearly all in halides, and a like calculation of neutral oxygen vacancies was 0.8 eV off; those tests had no larger supercell."}, "notes": ["Charges from +2 to −2 were calculated, in a supercell of 72 atoms whose images lie 9.8 Å apart. There, at one mean-value k-point, away from Γ, VASP relaxed 26 defect structures with PBEsol, and then, with r²SCAN, the best at each charge that the defect held. A relaxation stops, often at its first step in the second functional, once it is predicted to gain under 4 meV more in the first or 8 meV in the second, and that gain is counted. One that runs out of steps may have up to 50 meV left. The size correction (after Kumagai and Oba) uses a static permittivity of 4.4 to 4.6 by axis.", "The remaining notes are on the crystal's structure and ground state.", "The gap in r²SCAN is typically 20 to 30% too narrow, by our tests."], "caution": "Some of these results are doubtful; see the notes after them.", "structure": {"cell": {"a": 4.923, "c": 5.418}, "sites": [["Si", "3a", 0.4693, 0, "2/3"], ["O", "6c", 0.1448, 0.7315, 0.5483]], "relaxed_in": "r²SCAN", "starting_structure": "a measured one from the Crystallography Open Database"}, "values": {"host_band_gap_eV": 7.78, "stable_charges": [2, 1, 0, -1, -2], "transition_levels": [{"charges": "+2/+1", "above_valence_band_eV": 0.6, "below_conduction_band_eV": 7.18}, {"charges": "+1/0", "above_valence_band_eV": 2.11, "below_conduction_band_eV": 5.67}, {"charges": "0/-1", "above_valence_band_eV": 5.07, "below_conduction_band_eV": 2.71}, {"charges": "-1/-2", "above_valence_band_eV": 7.53, "below_conduction_band_eV": 0.25}], "formation_energy_with_fermi_level_at_valence_band_top_eV": {"+2": -1.33, "+1": -0.73, "0": 1.38, "-1": 6.44, "-2": 13.97}, "formation_energy_with_fermi_level_in_mid_gap_eV": 1.38, "growth_for_these_energies": {"favours_the_defect": "most", "chemical_potentials_from_elements_at_0_K_eV": {"Cr": -4.44, "Si": -6.86}, "in_equilibrium_with": ["O₂ gas at 1000 K and 1 bar", "solid Cr₂O₃ from the Materials Project"]}, "unpaired_electrons": {"+2": 0, "+1": 1, "0": 2, "-1": 3, "-2": 4}, "capture_of_a_carrier": {"charge_before": -1, "captures": "hole", "zero_phonon_line_eV": 5.07, "relaxation_energy_eV": 1.44, "mean_phonon_energy_meV": 95, "huang_rhys_factor": null, "classical_barrier_to_nonradiative_capture_eV": 2.29, "emission_peak_if_radiative_eV": 3.63, "emission_width_at_300_K_eV": 0.89}}, "ground_state": {"method": "r²SCAN", "program": "our DFT code", "energy_above_hull_meV_per_atom": 0, "magnetic_order": "none"}, "notes_on_the_results": {"notes": ["Aligned by the mean electrostatic potential, HSE06's valence-band top lies 0.88 eV below r²SCAN's, and its conduction-band bottom 0.30 eV above r²SCAN's, whose gap is 6.60 eV with the supercell's settings. Unless it is said below, a deep level stays put while those edges move, so its depth changes by that edge's shift.", "With r²SCAN, VASP also relaxed the states that are stable or nearly so in a larger supercell, of 162 atoms whose images lie 13.8 Å apart, and corrected them likewise. That changed their energies by +0.09 eV at +2, +0.02 eV at +1, −0.01 eV at 0, −0.08 eV at −1 and −0.01 eV at −2. The results include those changes, while the structures, the relaxation that follows a capture and any other state's energy are the first cell's. Counting from the valence-band top, the first cell alone gave (+2/+1) at 0.67 eV; (+1/0) at 2.14 eV; (0/−1) at 5.14 eV; (−1/−2) at 7.45 eV.", "At a charge of +2, it has 4 O at 1.65 Å, where Si had 4 O at 1.61 Å. At a charge of +1, with one unpaired electron and 94% of the atoms' spin on one Cr, it has 4 O at 1.69 Å, where Si had 4 O at 1.61 Å. At a charge of 0, with two unpaired electrons and 93% of the atoms' spin on one Cr, it has 4 O at 1.75 Å, where Si had 4 O at 1.61 Å. At a charge of −1, with three unpaired electrons and 95% of the atoms' spin on one Cr, it has 4 O at 1.86 Å, where Si had 4 O at 1.61 Å. At a charge of −2, with four unpaired electrons and 97% of the atoms' spin on one Cr, it has 4 O at 1.98 Å, where Si had 4 O at 1.61 Å.", "At a charge of −1 the defect can capture a hole from the valence-band top, which frees 5.07 eV. The atoms then move, by 3.6 amu^½ Å in mass-weighted distance, and give 1.44 eV to phonons, so the emission peaks at 3.63 eV. Of that relaxation, 0.38 eV is the correction for the cell's size, mostly for the ions' polarisation beyond it. The motion and its forces are only those within the cell. By the forces that set off that motion, the phonons' mean energy is 95 meV, and so the Huang–Rhys factor is 15. That makes the band 0.87 eV wide at half its height in the cold, and 0.89 eV at 300 K. The two states' parabolas cross 2.3 eV up, which is the classical barrier to capture without light. Any error in HSE06's gap passes into these energies. Stiff modes rule the phonons' mean energy, and far softer ones the atoms' motion, so that Huang–Rhys factor can't be trusted. This isn't the light of a transition within Cr's own d or f shells, which wasn't calculated. The hole is taken from its band's edge, though by this method it first traps itself in this crystal, by 0.68 eV, which would lower the zero-phonon line by as much. In our tests in GaN, this method's emission peaks were 0.15 to 0.9 eV too low.", "At a charge of −2 at least one starting structure didn't settle, or rearranged the whole cell, and is left out. Where Cr has a partly filled d or f shell, its levels are less sure, since r²SCAN misplaces such a shell. That near the conduction-band bottom, and at so high a charge, (−1/−2) may not lie in the gap at all, given the error of the correction for the cell's size.", "O₂ is taken as no richer than at 1000 K and 1 bar, and all else is at 0 K. With the Fermi level less than 0.73 eV above the valence-band top, or less than 1.34 eV below the conduction-band bottom, its energy is below zero, so it would form until it had pushed the Fermi level back.", "The size correction reaches 1.7 eV in the first supercell, so the energy at a charge of +2 and −2 is less sure. The level (+2/+1) lies inside r²SCAN's own valence band, and would leave the gap if it moved with that edge to HSE06's. The level (−1/−2) lies inside r²SCAN's own conduction band, and would leave the gap if it moved with that edge to HSE06's. By this method, the last hole at a charge of +2 is bound hardly more deeply, if at all, than one that traps itself in the perfect crystal, which gains 0.68 eV with its self-interaction avoided. So it may belong or pass to the host, and that charge may not be stable. Only the nearest neighbours are listed, so longer bonds may be left out. HSE06 often makes so wide a gap too narrow, by a few tenths of an eV or, in the widest, by over 2 eV, so levels may lie further from one edge or both than is given, and one just inside the true gap may be missed. The edges' error also passes into the formation energies of charged states, and of those with a shallow or localised carrier."]}, "run_times": {"this_property": ["Our DFT code, r²SCAN single point (9 atoms, 5×5×5 k-mesh): 3 s on 4 vCPUs (AMD EPYC).", "Our DFT code, HSE06 single point with band energies (9 atoms, 4×4×4 k-mesh, bands at 3 k-points): 11 s on 16 vCPUs (AMD EPYC).", "Our DFT code, r²SCAN single point with band energies (9 atoms, 180 k-points, bands at 4 k-points): 4 s on 4 vCPUs (AMD EPYC).", "Our DFT code, r²SCAN DFPT Γ-point phonons, permittivity and Born charges with their ground state (9 atoms, 5×5×5 k-mesh, 5×5×5 k-mesh for the density and further k-points of its own for the field's response): 11 s on 16 vCPUs (AMD EPYC).", "pydefect, finite-size charge corrections, 27 runs: 2 to 3 s each on 4 vCPUs, summing to 60 s.", "Its runs, timed or not, include those on the perfect crystal, and any on an element, but not those behind its hull of competing phases."]}}